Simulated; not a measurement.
{"formula": "BaPbSi2O6", "space_group": "Cmcm", "property": "Seebeck coefficient against doping and temperature", "of": {"carriers": "electrons"}, "method": {"name": "Boltzmann equation at a constant relaxation time, on r²SCAN's bands with spin–orbit coupling", "program": "The DFT code and BoltzTraP2 26.3.1", "known_error": "In our only tests with gaps over 1 eV in r²SCAN, on three oxides and TiCoSb, whose gaps reach 2.2 eV, it fell short of all 14 measured coefficients, typically by a third."}, "notes": ["BoltzTraP2 interpolated the bands from 170 k-points that symmetry leaves distinct, and misses further points near the edges by about 2 meV.", "Each mass is that of one parabolic band with as many electrons and the same conductivity or Seebeck coefficient.", "While one sign of carrier conducts, the coefficient depends on how the relaxation time changes with energy, and not on its length. The second set of values has scattering in proportion to the density of states, which in doped crystals missed measurements by more, nearly always falling short, and sometimes had the wrong sign.", "The highest power factor is sought among the dopings of 10¹⁷ to 10²¹ per cm³ that give the coefficient the carriers' own sign, and leave the Fermi level within 0.5 eV of the gap.", "Doping only moves the Fermi level in the static crystal's bands, which is crude at 10²¹ per cm³. Phonon drag and polarons are left out, and whether the crystal can be so doped or so heated isn't calculated.", "The remaining notes are on the crystal's structure and ground state.", "The gap in r²SCAN is typically 20 to 30% too narrow, by our tests.", "With spin–orbit coupling a gap in r²SCAN is usually too narrow, so it needn't be nearer the real one than the gap without."], "caution": "Some of these results are doubtful; see the notes after them.", "structure": {"cell": {"a": 5.527, "b": 15.481, "c": 7.326}, "sites": [["Ba", "4c", 0, 0.281, 0.25], ["Pb", "4c", 0, 0.5743, 0.25], ["Si", "8f", 0, 0.1043, 0.5298], ["O", "4a", 0, 0, 0], ["O", "4c", 0, 0.876, 0.25], ["O", "16h", 0.2422, 0.1476, 0.0504]], "relaxed_in": "r²SCAN", "starting_structure": "a measured one from the Crystallography Open Database"}, "values": {"net_doping_per_cm3": [1e+18, 1e+19, 1e+20, 1e+21], "seebeck_coefficient_microvolt_per_K": {"300 K": [-637, -438, -242, -60], "600 K": [-694, -495, -297, -99], "900 K": [-723, -524, -326, -126]}, "seebeck_coefficient_with_scattering_by_density_of_states_microvolt_per_K": {"300 K": [-614, -417, -230, -65], "600 K": [-690, -492, -294, -95], "900 K": [-716, -517, -318, -113]}, "seebeck_coefficient_by_axis_microvolt_per_K": {"a": {"300 K": [-644, -446, -248, -58], "600 K": [-696, -498, -299, -100], "900 K": [-724, -526, -327, -126]}, "b": {"300 K": [-575, -376, -179, -3], "600 K": [-631, -433, -235, -53], "900 K": [-681, -482, -286, -122]}, "c": {"300 K": [-630, -432, -237, -67], "600 K": [-694, -496, -298, -102], "900 K": [-724, -525, -326, -125]}}, "conductivity_over_relaxation_time_1e18_per_ohm_m_s": {"300 K": [0.016, 0.16, 1.6, 14], "600 K": [0.015, 0.15, 1.5, 14], "900 K": [0.014, 0.14, 1.4, 12]}, "conductivity_over_relaxation_time_by_axis_1e18_per_ohm_m_s": {"a": {"300 K": [0.033, 0.33, 3.3, 31], "600 K": [0.031, 0.31, 3.1, 29], "900 K": [0.029, 0.29, 2.9, 26]}, "b": {"300 K": [0.0027, 0.027, 0.23, 0.79], "600 K": [0.0015, 0.015, 0.14, 0.69], "900 K": [0.001, 0.01, 0.099, 0.67]}, "c": {"300 K": [0.014, 0.14, 1.3, 12], "600 K": [0.012, 0.12, 1.2, 11], "900 K": [0.011, 0.11, 1.1, 10]}}, "fermi_level_above_the_conduction_band_bottom_eV": {"300 K": [-0.13, -0.07, -0.01, 0.12], "600 K": [-0.31, -0.19, -0.07, 0.11], "900 K": [-0.5, -0.32, -0.14, 0.09]}, "conductivity_mass_in_electron_masses": {"300 K": [1.7, 1.7, 1.7, 2.0], "600 K": [1.9, 1.9, 1.9, 2.1], "900 K": [2.0, 2.0, 2.1, 2.3]}, "seebeck_mass_in_electron_masses": {"300 K": [3.0, 3.0, 2.9, 2.0], "600 K": [2.4, 2.4, 2.3, 1.8], "900 K": [2.0, 2.0, 1.9, 1.6]}, "highest_power_factor_over_relaxation_time_1e10_W_per_m_K2_s": {"300 K": 11, "600 K": 18, "900 K": 23}, "doping_at_that_power_factor_per_cm3": {"300 K": 2e+20, "600 K": 4e+20, "900 K": 5e+20}, "seebeck_coefficient_at_that_power_factor_microvolt_per_K": {"300 K": -171, "600 K": -178, "900 K": -182}, "gap_of_these_bands_eV": 4.21}, "ground_state": {"method": "r²SCAN", "program": "dft", "energy_above_hull_meV_per_atom": 0, "magnetic_order": "none"}, "notes_on_the_results": {"notes": ["The bands have a gap of 4.21 eV, against a gap of 4.41 eV without spin–orbit coupling.", "Within 0.3 eV of their bottom, the conduction bands have minima at Γ (one valley), at a point near k = (0, 1, 0.21) (2 valleys) and at the zone-boundary point k = (0, 1, 0) (one valley, 0.30 eV higher). Here k is in the reciprocal axes of the conventional cell. Valleys with a barrier of under 15 meV between them count as one.", "The values without an axis are for grains of all orientations side by side. It can conduct under 5% as well along b as it does at best, so the coefficient there is of little use."]}, "run_times": {"this_property": ["r²SCAN+SOC single point with band energies, 2 runs (20 atoms, 36 k-points): 20 s (bands at 34 k-points) and 90 s (bands at 176 k-points) on 16 vCPUs (AMD EPYC).", "BoltzTraP2, band interpolation and Boltzmann transport (20 atoms, 12 bands, 170 irreducible k-points): 5 s on 4 vCPUs (AMD EPYC).", "BoltzTraP2, band interpolation and search for valleys (20 atoms, 12 bands, 170 irreducible k-points): 2 s on 4 vCPUs (Intel Xeon).", "Together these used 30 vCPU-minutes."]}}